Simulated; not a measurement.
{"formula": "KGeBrF2", "space_group": "P2_1/m", "property": "effective masses", "method": {"name": "r²SCAN+rVV10 without spin–orbit coupling or phonons, as the bare bands' conductivity masses, averaged over each edge's carriers at 300 K", "program": "The DFT code and BoltzTraP2 26.3.1", "known_error": "In our tests against HSE06 with spin–orbit coupling, r²SCAN's mean masses were 8% off for the electrons of 12 semiconductors and 13% off for the holes of nine, which were mostly too light."}, "notes": ["A carrier's mass is the harmonic mean over directions.", "The distance to the next band is the least at one k-point, among the states within 0.1 eV of the edge.", "Values are capped at 50 mₑ. A heavier mass is only rough, and the interpolation's noise can make it far too light.", "Coordinates of k are in the reciprocal axes of the conventional cell.", "The remaining notes are on the crystal's structure and ground state.", "The gap of a halide in r²SCAN+rVV10 is typically 25 to 35% too narrow, by our tests."], "values": {"electron_mass_mₑ": 0.95, "electron_masses_by_direction_mₑ": {"along a": 0.34, "along b": 4.2, "normal to the ab plane": "over 50"}, "electron_density_of_states_mass_mₑ": 3.5, "effective_density_of_conduction_states_at_300_K_per_cm3": 1.7e+20, "conduction_bottom_at": "zone-boundary point k = (0.5, 0, −0.5)", "distance_to_the_next_conduction_band_eV": 0.0, "hole_mass_mₑ": 1.8, "hole_masses_by_direction_mₑ": {"along a": 0.72, "along b": 4.0, "normal to the ab plane": 27}, "hole_density_of_states_mass_mₑ": 5.1, "effective_density_of_valence_states_at_300_K_per_cm3": 2.9e+20, "valence_top_at": "near k = (0.5, 0.44, 0)", "distance_to_the_next_valence_band_eV": 0.0}, "structure": {"cell": {"a": 5.824, "b": 6.087, "c": 6.954, "beta": 109.64}, "sites": [["K", "2e", 0.1192, 0.25, 0.3334], ["Ge", "2e", 0.3498, 0.25, 0.8841], ["Br", "2e", 0.7651, 0.25, 0.8232], ["F", "4f", 0.2347, 0.0363, 0.6911]], "relaxed_in": "r²SCAN+rVV10", "starting_structure": "a calculated one, made by putting other elements into a structure from the Materials Project or the Crystallography Open Database and relaxing it with the learned potential PET-OMat"}, "ground_state": {"method": "r²SCAN+rVV10", "program": "dft", "energy_above_hull_meV_per_atom": 69, "magnetic_order": "none"}, "notes_on_the_results": {"notes": ["Electrons, whose edge lies at the zone-boundary point k = (0.5, 0, −0.5): 0.34 mₑ along a, 4.18 along b and 130 normal to the ab plane, with a harmonic mean of 0.95. Their density-of-states mass, with all bands and valleys, is 3.51 mₑ. At the edge's own wavevector, the next band lies 0.25 eV higher. Among the states within 0.1 eV of the edge, that vertical distance falls to zero."]}, "run_times": {"this_property": ["r²SCAN+rVV10 single point with band energies, 5 runs (10 atoms, 48 k-points): from 11 s (bands at 77 k-points) to 20 s (bands at 320 k-points) on 16 vCPUs (Intel Xeon), summing to 67 s.", "BoltzTraP2, band interpolation and Boltzmann transport (10 atoms, 5 bands, 569 irreducible k-points): 7 s on 4 vCPUs (AMD EPYC).", "Together these used 18 vCPU-minutes."]}}